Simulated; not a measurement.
{"formula": "SrS2O7", "space_group": "P-1", "property": "Seebeck coefficient against doping and temperature", "of": {"carriers": "holes"}, "method": {"name": "Boltzmann equation at a constant relaxation time, on r²SCAN's bands with spin–orbit coupling", "program": "The DFT code and BoltzTraP2 26.3.1", "known_error": "In our only tests with gaps over 1 eV in r²SCAN, on three oxides and TiCoSb, whose gaps reach 2.2 eV, it fell short of all 14 measured coefficients, typically by a third. Our checks add no k-points between the lines that a note describes, so a value can occasionally be off by several times what they show, above all where many bands cross near an edge, as in a supercell."}, "notes": ["Each mass is that of one parabolic band with as many holes and the same conductivity or Seebeck coefficient.", "The values without an axis are for grains of all orientations side by side. In so low a symmetry the axes are the conductivity's principal ones, which are found anew at each doping and temperature.", "While one sign of carrier conducts, the coefficient depends on how the relaxation time changes with energy, and not on its length. The second set of values has scattering in proportion to the density of states, which in doped crystals missed measurements by more, nearly always falling short, and sometimes had the wrong sign.", "Doping only moves the Fermi level in the static crystal's bands, which is crude at 10²¹ per cm³. Phonon drag and polarons are left out, and whether the crystal can be so doped or so heated isn't calculated.", "The remaining notes are on the crystal's structure and ground state.", "The gap in r²SCAN is typically 20 to 30% too narrow, by our tests."], "caution": "Some of these results are doubtful; see the notes after them.", "structure": {"cell": {"a": 5.542, "b": 7.751, "c": 9.45, "alpha": 93.94, "beta": 97.18, "gamma": 109.27}, "sites": [["Sr", "1a", 0, 0, 0], ["Sr", "1h", 0.5, 0.5, 0.5], ["S", "2i", 0.0018, 0.6485, 0.2661], ["S", "2i", 0.3262, 0.7289, 0.8148], ["O", "2i", 0.0764, 0.7949, 0.1769], ["O", "2i", 0.1439, 0.3187, 0.6245], ["O", "2i", 0.122, 0.8065, 0.8165], ["O", "2i", 0.2072, 0.5814, 0.3176], ["O", "2i", 0.2034, 0.5169, 0.8519], ["O", "2i", 0.407, 0.7169, 0.6756], ["O", "2i", 0.4637, 0.1958, 0.0665]], "relaxed_in": "r²SCAN", "starting_structure": "a guess, made by putting other elements into another crystal's structure, and relaxing or resizing it with learned potentials"}, "values": {"net_doping_per_cm3": [1e+18, 1e+19, 1e+20, 1e+21], "seebeck_coefficient_microvolt_per_K": {"300 K": [793, 595, 396, 197], "600 K": [834, 636, 438, 238], "900 K": [854, 655, 457, 256]}, "seebeck_coefficient_with_scattering_by_density_of_states_microvolt_per_K": {"300 K": [782, 583, 385, 188], "600 K": [848, 649, 451, 254], "900 K": [876, 677, 479, 280]}, "seebeck_coefficient_by_axis_microvolt_per_K": {"best conducting": {"300 K": [797, 599, 400, 201], "600 K": [840, 642, 443, 243], "900 K": [859, 661, 462, 262]}, "second": {"300 K": [768, 570, 371, 168], "600 K": [806, 607, 408, 208], "900 K": [831, 632, 434, 234]}, "third": {"300 K": [869, 670, 472, 268], "600 K": [869, 670, 472, 268], "900 K": [866, 668, 469, 265]}}, "conductivity_over_relaxation_time_1e18_per_ohm_m_s": {"300 K": [0.0011, 0.011, 0.1, 0.95], "600 K": [0.00062, 0.0062, 0.061, 0.58], "900 K": [0.00045, 0.0045, 0.044, 0.42]}, "conductivity_over_relaxation_time_by_axis_1e18_per_ohm_m_s": {"best conducting": {"300 K": [0.0019, 0.019, 0.19, 1.8], "600 K": [0.0012, 0.012, 0.12, 1.1], "900 K": [0.00087, 0.0087, 0.086, 0.83]}, "second": {"300 K": [0.001, 0.01, 0.099, 0.86], "600 K": [0.00047, 0.0047, 0.047, 0.42], "900 K": [0.0003, 0.003, 0.03, 0.28]}, "third": {"300 K": [0.00023, 0.0023, 0.023, 0.24], "600 K": [0.00021, 0.0021, 0.021, 0.21], "900 K": [0.00017, 0.0017, 0.017, 0.16]}}, "fermi_level_below_the_valence_band_top_eV": {"300 K": [-0.2, -0.14, -0.08, -0.01], "600 K": [-0.44, -0.32, -0.2, -0.08], "900 K": [-0.69, -0.51, -0.33, -0.14]}, "conductivity_mass_in_electron_masses": {"300 K": [27, 27, 27, 30], "600 K": [46, 46, 46, 49], "900 K": [63, 63, 63, 67]}, "seebeck_mass_in_electron_masses": {"300 K": [10, 10, 10, 9.3], "600 K": [7.0, 7.0, 7.0, 6.6], "900 K": [5.4, 5.4, 5.4, 5.1]}, "highest_power_factor_over_relaxation_time_1e10_W_per_m_K2_s": {"300 K": 3.7, "600 K": 3.3, "900 K": 2.8}, "doping_at_that_power_factor_per_cm3": {"300 K": 1e+21, "600 K": 1e+21, "900 K": 1e+21}, "seebeck_coefficient_at_that_power_factor_microvolt_per_K": {"300 K": 197, "600 K": 238, "900 K": 256}, "gap_of_these_bands_eV": 6.36}, "ground_state": {"method": "r²SCAN", "program": "dft", "energy_above_hull_meV_per_atom": 16, "magnetic_order": "none"}, "notes_on_the_results": {"notes": ["The holes are so heavy that they may hop rather than move in bands, which the calculation assumes.", "The bands have a gap of 6.36 eV, against a gap of 6.36 eV without spin–orbit coupling.", "Within 0.3 eV of their top, the valence bands have maxima at the zone-boundary point k = (0, 0.5, 0) (one valley), at Γ (one valley, 0.03 eV lower) and at Γ (one valley, 0.10 eV lower). Here k is in the reciprocal axes of the conventional cell. Valleys with a barrier of under 15 meV between them count as one. Where two bands cross, the interpolation can make the crossing look like a valley.", "The sums count the calculated bands' states within 1.2 eV of the band edges, with BoltzTraP2's limit on the Fermi function's argument (fd._FD_XMAX) set to 60. For the second set, our script finds the mean squared velocity at each energy in bins of 0.005 meV, on up to eight randomly shifted k-meshes.", "BoltzTraP2 interpolated the bands from 898 k-points that symmetry leaves distinct, and misses further points near the edges by about 1 meV. The crystal's lattice planes lie up to 9.3 Å apart, so each k-point near a band edge was put on a line of 16 across the zone, at right angles to those planes. As a check, the sums were repeated with lines of half as many, and with a Fourier series that is smoother from one line to the next, each time with other random shifts. That changes the given tables of Seebeck coefficients and conductivities by 2% or less, with a coefficient's size taken as at least 86 μV/K and at most 500.", "The highest power factor is sought among the dopings of 10¹⁷ to 10²¹ per cm³ that give the coefficient the carriers' own sign, and leave the Fermi level within 0.5 eV of the gap. At 300, 600 and 900 K it is still rising at one of those limits."]}, "run_times": {"this_property": ["r²SCAN+SOC single point with band energies, 3 runs (20 atoms, 24 k-points): from 20 s (bands at 7 k-points) to 71 s (bands at 104 k-points) on 16 vCPUs (AMD EPYC), summing to 2.2 min.", "r²SCAN+SOC single point with band energies, 4 runs (20 atoms, 24 k-points): from 80 s (bands at 193 k-points) to 3.7 min (bands at 192 k-points) on 16 vCPUs (Intel Xeon), summing to 8.3 min.", "BoltzTraP2, band interpolation and Boltzmann transport, 3 runs (20 atoms, 14 bands): from 30 s to 35 s (both of those: 898 irreducible k-points) on 4 vCPUs (AMD EPYC), summing to 1.7 min.", "BoltzTraP2, band interpolation and search for valleys (20 atoms, 14 bands, 133 irreducible k-points): 2 s on 4 vCPUs (AMD EPYC).", "Together these used 2.9 vCPU-hours."]}}